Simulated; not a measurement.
{"formula": "CdBr2", "space_group": "R-3m", "property": "electric field gradients and quadrupole couplings", "method": {"name": "r²SCAN+rVV10", "program": "dft", "known_error": "In our tests on 74 crystals, 83 quadrupole couplings of various elements lay typically 10% from the measured ones, and within 25% four times in five, though small ones can be far off."}, "notes": ["The gradients are for atoms at rest. Vzz is the tensor's principal value of largest size. A coupling is the size of eQVzz/h, for the isotope's tabulated quadrupole moment Q (Stone, IAEA, INDC(NDS)-0833, 2021).", "The remaining notes are on the crystal's structure and ground state.", "The gap of a halide in r²SCAN+rVV10 is typically 25 to 35% too narrow, by our tests."], "structure": {"cell": {"a": 3.981, "c": 18.869}, "sites": [["Cd", "3a", 0, 0, 0], ["Br", "6c", 0, 0, 0.2503]], "relaxed_in": "r²SCAN+rVV10", "starting_structure": "a calculated one from the Materials Project"}, "values": {"sites": {"Cd": {"Vzz_1e21_V_per_m2": 0.78, "asymmetry": 0.0}, "Br": {"Vzz_1e21_V_per_m2": -4.19, "asymmetry": 0.0, "Vzz_axis": "along c", "isotope": "79Br", "quadrupole_coupling_size_MHz": 31.2, "highest_NQR_line_MHz": 15.6}}}, "ground_state": {"method": "r²SCAN+rVV10", "program": "dft", "energy_above_hull_meV_per_atom": 0, "magnetic_order": "none"}, "notes_on_the_results": {"notes": ["By Löwdin's projections, Br's p orbital along the axis of Vzz holds 1.89 electrons, and the two across it 1.86 each on average. These counts move charge from anions to cations, so they compare only between sites with like neighbours, and to about 0.03 electron. In our tests an imbalance of under 0.2 electron followed the gradient poorly."]}, "run_times": {"this_property": ["r²SCAN+rVV10 single point with electric field gradients (3 atoms, 500 k-points): 5 s on 4 vCPUs (AMD EPYC).", "r²SCAN+rVV10 single point (3 atoms, 500 k-points): 6 s on 4 vCPUs (AMD EPYC).", "Together these used 44 vCPU-seconds."]}}